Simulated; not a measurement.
{"formula": "MnAs2Te4", "space_group": "C2/m", "property": "electric field gradients and quadrupole couplings", "method": {"name": "r²SCAN+rVV10", "program": "dft", "known_error": "In our tests on 74 crystals, none a known magnet or with a U, 83 quadrupole couplings lay typically 10% from the measured ones, but small ones can be far off, and in four salts with nearly degenerate d orbitals Fe's Mössbauer splittings were mostly 1.6 to 3 times too large."}, "notes": ["The gradients are for atoms at rest. Vzz is the tensor's principal value of largest size. A coupling is the size of eQVzz/h, for the isotope's tabulated quadrupole moment Q (Stone, IAEA, INDC(NDS)-0833, 2021). A site's number counts its element's sites in the structure's order.", "Spin–orbit coupling is left out, which can move the gradients at and beside Te. In our tests it moved some heavy elements' by next to nothing, and Bi's in Bi₂Se₃ by over half.", "The gradients are those of the magnetic state, whose order, uneven filling of the orbitals or slight distortion can give a site a gradient or an asymmetry that the structure's symmetry forbids. Where it makes a site's atoms differ, the largest is given. An NQR line leaves out the hyperfine field of that order, which would split it.", "The remaining notes are on the crystal's structure and ground state.", "Without a U, the gap in r²SCAN+rVV10 of a compound with moments on an open d shell can be several times too narrow.", "r²SCAN+rVV10 can choose the wrong magnetic order, or give one to a crystal that really has none."], "caution": "The crystal's structure or ground state is in some doubt; see the notes after the results.", "values": {"sites": {"Mn1": {"Vzz_1e21_V_per_m2": -2.56, "asymmetry": 0.37, "isotope": "55Mn", "quadrupole_coupling_size_MHz": 20.4, "highest_NQR_line_MHz": 5.97}, "Mn2": {"Vzz_1e21_V_per_m2": -0.99, "asymmetry": 0.74, "isotope": "55Mn", "quadrupole_coupling_size_MHz": 7.87, "highest_NQR_line_MHz": 2.17}, "As1": {"Vzz_1e21_V_per_m2": -3.82, "asymmetry": 0.09, "Vzz_axis": "at 33° to its shortest bond (to Te)", "isotope": "75As", "quadrupole_coupling_size_MHz": 28.8, "highest_NQR_line_MHz": 14.4}, "As2": {"Vzz_1e21_V_per_m2": -10.1, "asymmetry": 0.06, "Vzz_axis": "at 22° to its shortest bond (to Te)", "isotope": "75As", "quadrupole_coupling_size_MHz": 75.6, "highest_NQR_line_MHz": 37.8}, "Te1": {"Vzz_1e21_V_per_m2": -39.7, "asymmetry": 0.27}, "Te2": {"Vzz_1e21_V_per_m2": -38.9, "asymmetry": 0.39}, "Te3": {"Vzz_1e21_V_per_m2": 46.0, "asymmetry": 0.27}, "Te4": {"Vzz_1e21_V_per_m2": 32.6, "asymmetry": 0.37}}}, "structure": {"cell": {"a": 13.848, "b": 4.061, "c": 15.848, "beta": 116.99}, "sites": [["Mn", "2a", 0, 0, 0], ["Mn", "2c", 0, 0, 0.5], ["As", "4i", 0.2332, 0, 0.3823], ["As", "4i", 0.3601, 0, 0.126], ["Te", "4i", 0.0134, 0, 0.1818], ["Te", "4i", 0.1832, 0, 0.6839], ["Te", "4i", 0.3333, 0, 0.9499], ["Te", "4i", 0.3962, 0, 0.5582]], "relaxed_in": "r²SCAN+rVV10", "starting_structure": "a guess, made by putting other elements into a known structure and scaling its cell"}, "ground_state": {"method": "r²SCAN+rVV10", "program": "dft", "energy_above_hull_meV_per_atom": 41, "magnetic_order": "antiferromagnetic"}, "notes_on_the_results": {"notes": ["By Löwdin's projections, As1's p orbital along the axis of Vzz holds 1.03 electrons, and the two across it 0.98 each on average; As2's p orbital along the axis of Vzz holds 1.09 electrons, and the two across it 0.98 each on average. These counts move charge from anions to cations, so they compare only between sites with like neighbours, and to about 0.03 electron. In our tests an imbalance of under 0.2 electron followed the gradient poorly.", "The remaining notes are on the crystal's structure and ground state.", "Another structure of this formula, one built by analogy in space group R-3m, lies 8 meV per atom below the crystal."]}, "run_times": {"this_property": ["r²SCAN+rVV10 single point with electric field gradients (28 atoms, 120 k-points, spin-polarised): 1.8 min on 16 vCPUs (AMD EPYC).", "r²SCAN+rVV10 single point (28 atoms, 120 k-points, spin-polarised): 3.1 min on 16 vCPUs (AMD EPYC).", "Together these used 79 vCPU-minutes."]}}